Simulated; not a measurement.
{"formula": "CaCo4O8", "space_group": "C2/m", "property": "magnetic ordering temperature, exchange couplings and magnons", "method": {"name": "r²SCAN+U (U = 2.3 eV on Co) fit to collinear orders' energies, with a classical Monte Carlo", "program": "The DFT code and UppASD 6.0.2", "known_error": "On oxides and fluorides with a U it was mostly too low, and came within a quarter of the measured ordering temperature for 7 of 9 in our first test but only 1 of 11 in a second, where it gave 0.1 to 2 times the measured one, and it was far too high for a ferromagnetic iodide."}, "notes": ["These values belong to the calculated collinear order, which may well not be the real one, and another order would have others.", "The couplings are from the energies of collinear orders, with the relaxed crystal held. 15 runs were made, in cells of up to 26 atoms. The k-meshes have 30 to 60 points.", "The magnons are from linear spin-wave theory without anisotropy.", "The Curie–Weiss temperature is much rougher than an ordering temperature, and can have the wrong sign where couplings compete.", "A coupling's neighbours are the number of such pairs that an atom of its first site has, on average.", "With the same couplings, quantum spins S would have mean-field and Curie–Weiss temperatures (S + 1)/S times as large as these classical ones.", "With a U the couplings and magnons may still be too strong. Classical spins order too low, which can hide that in the temperature.", "An element's sites are numbered as they come in the structure.", "The remaining notes are on the crystal's structure and ground state.", "In our tests on oxides, the gap in r²SCAN with a U missed measured ones by 0.5 eV on average, and was about as often too wide as too narrow.", "r²SCAN+U can choose the wrong magnetic order, or give one to a crystal that really has none.", "With a U, an order of the d orbitals can distort a crystal far more than it really does."], "caution": "Some of these results are doubtful; see the notes after them.", "values": {"neel_temperature_K": 51, "mean_field_temperature_K": 106, "curie_weiss_temperature_K": -57, "model_keeps_the_order": true, "magnon_bandwidth_meV": 64, "fastest_magnon_speed_km_per_s": 21, "slowest_magnon_speed_km_per_s": 2.0, "mean_spins_with_what_they_induce_μB": {"Co3": 1.0}, "chief_couplings": [{"pair": "Co3–Co3", "distance_Å": 2.81, "neighbours": 2, "spins": "opposed", "J_meV": -9.0}, {"pair": "Co3–Co3", "distance_Å": 4.84, "neighbours": 2, "spins": "opposed", "J_meV": -1.5}, {"pair": "Co3–Co3", "distance_Å": 5.6, "neighbours": 2, "spins": "parallel", "J_meV": 2.1}, {"pair": "Co3–Co3", "distance_Å": 5.6, "neighbours": 2, "spins": "parallel", "J_meV": 1.4}, {"pair": "Co3–Co3", "distance_Å": 5.62, "neighbours": 2, "spins": "parallel", "J_meV": -0.36}, {"pair": "Co3–Co3", "distance_Å": 5.75, "neighbours": 2, "spins": "opposed", "J_meV": -0.04}]}, "structure": {"cell": {"a": 9.686, "b": 5.616, "c": 6.324, "beta": 119.72}, "sites": [["Ca", "2a", 0, 0, 0], ["Co", "2c", 0, 0, 0.5], ["Co", "2d", 0, 0.5, 0.5], ["Co", "4f", 0.25, 0.25, 0.5], ["O", "4i", 0.2252, 0, 0.6719], ["O", "4i", 0.2728, 0, 0.3197], ["O", "8j", 0.0284, 0.2492, 0.3217]], "relaxed_in": "r²SCAN+U (U = 2.3 eV on Co)", "starting_structure": "a calculated one from the Materials Project"}, "ground_state": {"method": "r²SCAN+U", "program": "dft", "energy_above_hull_meV_per_atom": 38, "magnetic_order": "antiferromagnetic"}, "notes_on_the_results": {"notes": ["They are fitted to E = −Σ J e·e over pairs of unit vectors, so a positive J favours parallel spins. There are 7 couplings, out to 6.3 Å, which take in those of longer bonds. Of the couplings, 1 is too small to tell from none, and taken as none. The fit misses the energies by 0.05 meV per spin, where those energies span 25 meV per spin.", "All of one atom's couplings add up to: Co3 +27.3 meV. In such a sum each counts as positive where it favours this order. In the model, parallel spins lie 21 meV per spin above this order, with the structure held.", "In the model this order is stable against every small turn, so no spiral, canting or other order lies lower.", "In one direction its order has next to no stiffness, since its layers or chains are hardly coupled or since couplings cancel, and a lone layer or chain of such spins never quite orders. So the Monte Carlo's figure is only an estimate: the temperature at which the order spreads across the finite sample that was simulated, or across one of its layers. Whether and where the real crystal orders would depend on its anisotropy and on quantum fluctuations, which are left out.", "The remaining notes are on the crystal's structure and ground state.", "The crystal's relaxation began in space group R-3m with 13 atoms in the primitive cell, and didn't keep that symmetry."]}, "run_times": {"this_property": ["r²SCAN+U single point, 8 runs (spin-polarised): from 19 s (13 atoms, 60 k-points) to 80 s (26 atoms, 32 k-points) on 4 vCPUs (AMD EPYC), summing to 7.6 min.", "r²SCAN+U single point, 7 runs (26 atoms, spin-polarised): from 22 s to 56 s (both of those: 32 k-points) on 16 vCPUs (AMD EPYC), summing to 3.8 min.", "UppASD, classical Heisenberg Monte Carlo temperature scan with the model's ground state and spin waves (2 spins and 12 couplings per cell, supercells of some thousands of spins): 63 s on 16 vCPUs (AMD EPYC).", "Together these used 1.8 vCPU-hours."]}}